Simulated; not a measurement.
{"formula": "LiTlGeF6", "space_group": "P312", "property": "spin–orbit splittings at the band edges", "method": {"name": "r²SCAN with spin–orbit coupling", "program": "dft", "known_error": "In our tests on 11 semiconductors with no atom heavier than tellurium, r²SCAN's split-off energies were typically 5% under the measured ones (in Carrier and Wei, arXiv:cond-mat/0403409), while its gaps are usually too narrow, and its spin splittings have had only one test against measurement (Sakano et al., arXiv:1205.3005)."}, "notes": ["The bands, and so the gap, were made self-consistent with spin–orbit coupling, with no atom moved.", "Coordinates of k are in the reciprocal axes of the conventional cell.", "The remaining notes are on the crystal's structure and ground state.", "Without spin–orbit coupling, the gap in r²SCAN of a halide of Tl or Pb is typically about 10% too narrow.", "With spin–orbit coupling a gap in r²SCAN is usually too narrow, so it needn't be nearer the real one than the gap without."], "structure": {"cell": {"a": 5.125, "c": 6.082}, "sites": [["Li", "1a", 0, 0, 0], ["Tl", "1d", "1/3", "2/3", 0.5], ["Ge", "1e", "2/3", "1/3", 0], ["F", "6l", 0.3654, 0.0576, 0.8302]], "relaxed_in": "r²SCAN", "starting_structure": "a calculated one from the Alexandria database"}, "values": {"r²SCAN_gap_without_the_coupling_eV": 5.47, "r²SCAN_gap_with_the_coupling_eV": 5.23, "valence_top_at": "near k = (0.33, 0.33, 0.19)", "conduction_bottom_at": "near k = (0.48, 0.04, 0.04)", "valence_spin_splitting_meV": 1, "conduction_spin_splitting_meV": 36, "conduction_spin_splitting_coefficient_α_eV_Å": 0.27}, "ground_state": {"method": "r²SCAN", "program": "dft", "energy_above_hull_meV_per_atom": 17, "magnetic_order": "none"}, "notes_on_the_results": {"notes": ["Without the coupling, neither edge is a threefold level that lies clear of the other bands, so no split-off energy is given.", "Spins at the valence edge: the band's two branches lie within 1 meV of each other. The edge is a valley away from the k-points at which time reversal makes them meet, so it has no linear coefficient.", "Spins at the conduction edge: the band's two branches lie 36 meV apart. The edge lies 0.067 Å⁻¹ from M, where time reversal makes them meet, and 8.7 meV lower than the band there. Near M they part by 2αk, with a linear coefficient α of 0.27 eV Å roughly along [0 1 1], 0.06 roughly along [0 3 −2], and next to nothing at right angles to both. The spins keep mostly to one axis, along [0 1 −3]. Their component along it makes up 96% of their squared length, with each direction of k weighted by its splitting squared. The points that are equivalent to it, or nearly, have other axes, and over them all the share is 90%. Rashba's pattern makes up 41% of the spins' squared length, with the same weights."]}, "run_times": {"this_property": ["r²SCAN+SOC single point with band energies (9 atoms, 81 k-points, with a search for the band edges over many further k-points): 14 s on 16 vCPUs (AMD EPYC)."]}}